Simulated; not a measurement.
{"formula": "C4H6CdN8S2", "space_group": "P2_1/c", "property": "one free layer's structure and bands, and the energy to peel it off the crystal", "method": {"name": "r²SCAN+rVV10, with HSE06 for the gap that is marked so", "program": "dft", "known_error": "In our tests its exfoliation energies lay within the wide scatter of measurements for three crystals and 35% under the one measurement for a fourth, the gaps of 11 monolayers were on average a fifth narrower than tunnelling spectra give on a substrate (which itself narrows them), and the ionisation energies of three dichalcogenides were within 0.15 eV of the usual values on a substrate, so that with the narrow gaps their affinities came out 0.4 to 0.6 eV too large, while wide-gap BN's ionisation energy was 1.5 eV too small. Those tests were all without HSE06."}, "notes": ["X lies along the layer's a, and Y along its b.", "The layer's values leave out spin–orbit coupling.", "The shortest contact between the crystal's layers is N–H.", "The layer was relaxed with about 14 Å of vacuum between its images, keeping its symmetry, and wasn't tested for distortions or unstable vibrations. Its cell is converged to about 0.3% by its stress, with any steps made between relaxations in fixed cells.", "The space group and the ground state are the bulk crystal's, as are the sizes of the errors in the later notes, though their warnings about the method hold for the layer too.", "The remaining notes are on the crystal's structure and ground state.", "The gap in r²SCAN+rVV10 is typically 20 to 30% too narrow, by our tests."], "caution": "Some of these results are doubtful; see the notes after them.", "values": {"exfoliation_energy_meV_per_Å2": 17.2, "exfoliation_energy_meV_per_atom": 17, "layer_band_gap_eV": 3.51, "layer_gap_is_direct": null, "layer_least_direct_gap_eV": 3.57, "layer_least_direct_gap_at": "a point 0.6 of the way from Γ to X", "layer_band_gap_hse06_eV": 4.26, "layer_ionisation_energy_eV": 5.0, "layer_electron_affinity_eV": 1.49, "layer_magnetic_order": "none", "layer_thickness_between_outermost_nuclei_Å": 10.83, "layer_strain_when_freed_percent": {"least": -0.3, "greatest": 0.5}, "layer_spacing_in_the_crystal_Å": 11.31, "shortest_contact_between_layers_Å": 2.5}, "structure": {"free_layer": {"layer_group_in_its_standard_setting": "p2_1/b11", "cell": {"a": 5.281, "b": 7.757, "gamma": 90.0}, "columns": ["element", "x", "y", "height_Å"], "atoms": [["Cd", 0.0021, 0.0, 0.0], ["Cd", 0.5021, 0.5, 0.0], ["C", 0.1974, 0.2978, -4.44], ["C", 0.3068, 0.7978, -4.44], ["C", 0.0051, 0.3709, -2.202], ["C", 0.499, 0.8709, -2.202], ["C", 0.5051, 0.1291, 2.202], ["C", 0.999, 0.6291, 2.202], ["C", 0.6974, 0.2022, 4.44], ["C", 0.8068, 0.7022, 4.44], ["N", 0.6743, 0.9783, -4.013], ["N", 0.8299, 0.4783, -4.013], ["N", 0.0233, 0.3839, -3.547], ["N", 0.4808, 0.8839, -3.547], ["N", 0.6973, 0.5229, -2.988], ["N", 0.8068, 0.0229, -2.988], ["N", 0.706, 0.9594, -1.853], ["N", 0.7981, 0.4594, -1.853], ["N", 0.206, 0.5406, 1.853], ["N", 0.2981, 0.0406, 1.853], ["N", 0.1973, 0.9771, 2.988], ["N", 0.3068, 0.4771, 2.988], ["N", 0.5233, 0.1161, 3.547], ["N", 0.9808, 0.6161, 3.547], ["N", 0.1743, 0.5217, 4.013], ["N", 0.3299, 0.0217, 4.013], ["H", 0.1806, 0.3584, -5.415], ["H", 0.3236, 0.8584, -5.415], ["H", 0.1457, 0.162, -4.498], ["H", 0.3584, 0.662, -4.498], ["H", 0.1151, 0.8105, -4.058], ["H", 0.389, 0.3105, -4.058], ["H", 0.6151, 0.6895, 4.058], ["H", 0.889, 0.1895, 4.058], ["H", 0.6458, 0.338, 4.498], ["H", 0.8584, 0.838, 4.498], ["H", 0.6806, 0.1416, 5.415], ["H", 0.8236, 0.6416, 5.415], ["S", 0.2245, 0.2637, -1.248], ["S", 0.2796, 0.7637, -1.248], ["S", 0.7245, 0.2363, 1.248], ["S", 0.7796, 0.7363, 1.248]], "relaxed_in": "r²SCAN+rVV10"}, "bulk_crystal": {"cell": {"a": 11.32, "b": 5.297, "c": 7.716, "beta": 92.51}, "sites": [["Cd", "2a", 0, 0, 0], ["C", "4e", 0.1949, -0.0041, 0.6405], ["C", "4e", 0.3936, 0.6979, 0.2219], ["N", "4e", 0.1637, 0.2036, 0.5511], ["N", "4e", 0.2635, 0.1956, 0.9929], ["N", "4e", 0.3136, 0.5231, 0.1333], ["N", "4e", 0.3543, 0.1708, 0.5415], ["H", "4e", 0.354, 0.6152, 0.7188], ["H", "4e", 0.4087, 0.6374, 0.3562], ["H", "4e", 0.4761, 0.6973, 0.1547], ["S", "4e", 0.1106, 0.7227, 0.2434]], "relaxed_in": "r²SCAN+rVV10", "starting_structure": "a measured one from the Crystallography Open Database"}}, "ground_state": {"method": "r²SCAN+rVV10", "program": "dft", "energy_above_hull_meV_per_atom": 290, "magnetic_order": "none"}, "notes_on_the_results": {"notes": ["The layer's gap comes out indirect, with its valence top at a point 0.4 of the way from Γ to X and its conduction bottom at a point 0.8 of the way from Γ to X, but by under 0.1 eV, too little for the method to settle.", "In HSE06, by the DFT code, at the same positions and without spin–orbit coupling, the layer's gap is 4.26 eV, direct or nearly so. The crystal's gap in HSE06 is 4.26 eV."]}, "run_times": {"this_property": ["r²SCAN+rVV10 single point, 10 runs (42 atoms): from 7 s (45 k-points) to 14 s (15 k-points, cell with vacuum) on 16 vCPUs (AMD EPYC), summing to 97 s.", "r²SCAN+rVV10 relaxation in a fixed cell, 6 runs (42 atoms): from 18 s (15 k-points, cell with vacuum, 7 steps) to 25 s (15 k-points, cell with vacuum, 9 steps) on 16 vCPUs (AMD EPYC), summing to 2.1 min.", "r²SCAN+rVV10 single point with band energies, 2 runs (42 atoms, 15 k-points, cell with vacuum): 20 s (bands at 17 k-points) and 34 s (bands at 38 k-points) on 16 vCPUs.", "HSE06 single point with band energies (42 atoms, 8 k-points, bands at 3 k-points, cell with vacuum): 35 s on 32 vCPUs (AMD EPYC).", "HSE06 single point with band energies (42 atoms, 18 k-points, bands at 3 k-points): 30 s on 16 vCPUs (AMD EPYC).", "Together these used 1.7 vCPU-hours."]}}